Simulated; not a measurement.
{"title": "The residual resistivity of NiSi (MnP type) with Ru on sites of Ni, 12.0 for each 100 of all its sites, which is 24% of its Ni sites", "composition, at.%": {"Ni": 38.0, "Si": 50.0, "Ru": 12.0}, "the perfect crystal": "NiSi (MnP type), Pnma (62)", "series": ["The residual resistivity of NiSi (MnP type) with Ru on sites of Ni", "The residual resistivity of NiSi (MnP type) with defects, about 12 for each 100 of all the crystal's sites", "The residual resistivity of silicides with Ru on sites of the other element, about 12 for each 100 of all the crystal's sites"], "method": "The Kubo–Greenwood formula, summed by our own script on the levels and velocities of plane-wave PAW DFT in VASP 6.6.1, in r²SCAN, PBEsol and LDA, all on structures that PBEsol relaxed at 400 eV on 2×2×2 k-points. Each method has one self-consistent run on each cell, on 8 other inequivalent k-points, at 400 eV, with a Gaussian smearing of 0.1 eV and the PBE PAW datasets Si, Ni and Ru. These cells have no spin, since PBEsol, begun with parallel moments, had kept none over 0.15 μB by the end of its relaxation, though its iterations can lose weak ones. A periodic cell conducts perfectly by itself, so each one's conductivity, as a mean over directions, was summed with an added scattering rate η of 0.1 to 0.5 eV (a Lorentzian's half width), and fitted to 1/(ρ + aη) + cη. The result is the cells' mean ρ, and the extrapolation is our own. The atoms are at rest, so it leaves out phonons, as well as grain boundaries, surfaces, spin–orbit coupling and localisation beyond the cell.", "structures found by": "Three supercells of different shapes each had 96 Ni and 96 Si sites. In each, 23 random Ni atoms were replaced by Ru. Each cell was shaken and relaxed on the learned potential PET-MAD, and PBEsol then relaxed its atoms and its cell. The disorder is frozen in, and wasn't annealed. We didn't calculate whether the crystal would hold so much, or would hold it in this form, so a real film may instead have other defects, clusters or a second phase.", "our tests": "We compared about 680 of our results with about 3 defects for each 100 sites, in PBEsol, with the dilute limit by another method and program, which they needn't match exactly. In hosts with ample carriers, about 530 defects with no spin gave a median of 0.99 times that limit, with four fifths between 0.78 and 1.22 times, and all between 0.3 and 2.5. Another 70 weak scatterers, whose limit is under 5 µΩ·cm, gave 0.8 to 2.3 times, and 34 that were run with spin 0.2 to 1.9. In semimetals and other hosts with few carriers, 46 gave 0.1 to 3.3 times. That leaves out the cases that we call unresolved and ten whose guests lay in another place, and no larger amount was compared. The functionals share these errors, so their spread is no bound on them.", "lab check": "This method narrowly passed its lab check on crystals. r²SCAN (or PBEsol, for three with moments) was off by a factor of 1.32 on average, where our limit for passing is 1.35, against the measured residual resistivities of 21 crystals with 2 to 26% of vacancies or solutes. It gave 0.6 to 1.3 times the measured value, but 3.5 times for one nitride whose perfect crystal is unstable. It put in the right order all ten pairs that differ only in amount, and whose measured values differ by over 20%. None had interstitials or exchanged atoms, and none was of NiAl, TiN, Ru, Mo, Rh or Ir.", "doubts": ["Some of these results are doubtful; see the notes after them."], "results": {"r²SCAN": {"the residual resistivity, in µΩ·cm": 182, "the same from each cell alone, µΩ·cm": [183, 160, 203], "the same from η of 0.2 to 0.6 eV, µΩ·cm": 193, "the same for the perfect crystal, which should give zero, µΩ·cm": 0.9, "states at the Fermi level, per eV and atom": 0.28, "the perfect crystal's states there": 0.26}, "PBEsol": {"the residual resistivity, in µΩ·cm": 173, "the same from each cell alone, µΩ·cm": [172, 154, 194], "the same from η of 0.2 to 0.6 eV, µΩ·cm": 184, "the same for the perfect crystal, which should give zero, µΩ·cm": 1.0, "states at the Fermi level, per eV and atom": 0.3, "the perfect crystal's states there": 0.27}, "LDA": {"the residual resistivity, in µΩ·cm": 171, "the same from each cell alone, µΩ·cm": [170, 152, 192], "the same from η of 0.2 to 0.6 eV, µΩ·cm": 182, "the same for the perfect crystal, which should give zero, µΩ·cm": 0.9, "states at the Fermi level, per eV and atom": 0.3, "the perfect crystal's states there": 0.27}}, "the methods' range, as % of their mean": 6, "the resistivity over the number of defects for each 100 of all the sites, µΩ·cm": {"r²SCAN": 15, "PBEsol": 14, "LDA": 14}, "each element's rough share of the states at the Fermi level within the atoms' spheres, in r²SCAN, %": {"Ni": 58, "Si": 13, "Ru": 29}, "the relaxed cells, in PBEsol": {"density, g/cm³": 6.55, "the perfect crystal's density, g/cm³": 6.09, "swelling over the perfect crystal with as many sites, % by volume (unsure by 0.5 points or more)": 3.8, "the largest principal strain of any cell against the perfect crystal, at equal volumes, % (unsure by up to 2 points)": 7.9, "rms move of the atoms from their sites, Å": 0.11, "shortest and typical distance from an atom of the first element to the nearest of the second, Å": {"Ru–Ru": [2.8, 2.88], "Ru–Ni": [2.71, 2.76], "Ru–Si": [2.28, 2.33], "Ni–Ni": [2.61, 2.7], "Ni–Si": [2.21, 2.29], "Si–Si": [2.55, 2.61]}}, "the first cell": {"vectors, Å": [[-0.002, 6.195, -11.81], [-10.738, -6.209, -5.915], [-10.737, 6.21, 5.912]], "atoms, Å": [["Si", -15.08, 0.73, -5.48], ["Si", -14.4, 2.32, -2.54], ["Si", -11.76, 2.32, -0.5], ["Si", -12.46, 0.69, -3.39], ["Si", -15.09, 0.75, 0.47], ["Si", -14.34, 8.56, -8.47], ["Si", -11.77, 8.54, -6.34], ["Si", -12.46, 6.95, -9.33], ["Si", -15.1, 3.82, -11.54], ["Si", -14.37, 5.41, -8.44], ["Si", -11.72, 5.43, -6.3], ["Si", -12.4, 3.82, -9.18], ["Si", -15.15, 3.89, -5.4], ["Si", -14.44, 5.48, -2.6], ["Si", -11.77, 5.46, -0.36], ["Si", -12.48, 3.92, -3.44], ["Si", -15.13, 3.97, 0.41], ["Si", -3.71, -0.74, -2.6], ["Si", -11.68, 11.68, -6.23], ["Si", -12.38, 3.98, 2.58], ["Si", -15.13, 7.03, -5.52], ["Si", -3.64, 2.37, -8.39], ["Si", -11.69, 8.53, -0.48], ["Si", -12.45, 6.97, -3.32], ["Si", -9.74, -2.31, -5.5], ["Si", -9.05, -0.81, -2.56], ["Si", -6.35, 5.4, -12.22], ["Si", -7.01, -2.27, -3.4], ["Si", -9.72, 0.77, -11.43], ["Si", -9.04, 2.34, -8.42], ["Si", -6.4, 2.33, -6.34], ["Si", -7.09, 0.8, -9.28], ["Si", -9.81, 0.71, -5.49], ["Si", -9.08, 2.31, -2.51], ["Si", -6.41, 2.33, -0.5], ["Si", -7.12, 0.77, -3.27], ["Si", -9.79, 0.77, 0.42], ["Si", -9.08, 8.52, -8.43], ["Si", -6.38, 8.5, -6.32], ["Si", -7.12, 6.96, -9.23], ["Si", -9.73, 3.89, -11.43], ["Si", -9.14, 5.43, -8.43], ["Si", -6.36, 5.45, -6.31], ["Si", -7.16, 3.91, -9.18], ["Si", -9.76, 3.9, -5.41], ["Si", -9.0, 5.46, -2.58], ["Si", -6.35, 5.42, -0.43], ["Si", -7.09, 3.9, -3.38], ["Si", -9.83, 3.91, 0.37], ["Si", -9.0, 5.46, 3.39], ["Si", -17.09, 5.39, -12.25], ["Si", -7.05, 3.85, 2.62], ["Si", -9.8, 7.0, -5.58], ["Si", -9.11, 8.5, -2.54], ["Si", -17.04, 2.28, -6.29], ["Si", -7.07, 6.98, -3.3], ["Si", -9.73, 6.97, 0.36], ["Si", -19.74, 2.32, -2.54], ["Si", -17.03, 2.35, -0.39], ["Si", -17.78, 0.76, -3.35], ["Si", -9.79, 10.1, -5.46], ["Si", -19.75, 5.43, -8.41], ["Si", -17.09, 5.43, -6.31], ["Si", -17.84, 3.83, -9.17], ["Si", -4.39, 0.79, -5.59], ["Si", -3.66, 2.3, -2.52], ["Si", -11.69, -3.9, -6.35], ["Si", -1.7, 0.78, -3.3], ["Si", -4.43, 0.77, 0.34], ["Si", -14.4, 2.29, -14.34], ["Si", -11.68, 2.31, -12.31], ["Si", -12.43, 0.78, -15.08], ["Si", -4.34, 3.9, -11.41], ["Si", -3.67, 5.42, -8.43], ["Si", -11.68, -0.8, -12.24], ["Si", -1.67, 3.92, -9.32], ["Si", -4.4, 3.89, -5.53], ["Si", -14.4, -0.78, -8.44], ["Si", -11.77, -0.81, -6.28], ["Si", -12.47, -2.34, -9.2], ["Si", -15.18, -2.39, -5.54], ["Si", -14.47, -0.84, -2.61], ["Si", -11.7, 5.39, -12.17], ["Si", -12.44, -2.36, -3.32], ["Si", -15.1, 0.74, -11.44], ["Si", -14.37, 2.31, -8.47], ["Si", -11.73, 2.31, -6.22], ["Si", -12.43, 0.71, -9.32], ["Si", -9.66, -5.45, -5.54], ["Si", -8.97, 2.34, -14.34], ["Si", -6.36, 2.37, -12.18], ["Si", -17.79, 6.93, -9.31], ["Si", -20.41, 3.83, -5.6], ["Si", -8.99, -0.79, -8.5], ["Si", -6.34, -0.75, -6.3], ["Si", -17.76, 3.85, -3.4], ["Ni", -16.1, 0.79, -1.82], ["Ni", -13.46, 2.28, -4.71], ["Ni", -10.84, 2.26, -4.07], ["Ni", -10.79, 2.32, 1.81], ["Ni", -13.36, 6.95, -7.03], ["Ni", -16.1, 3.86, -7.62], ["Ni", -13.4, 5.26, -10.64], ["Ni", -10.78, 5.39, -9.97], ["Ni", -16.04, 3.91, -1.85], ["Ni", -13.48, 5.54, -4.77], ["Ni", -10.76, 5.53, -4.12], ["Ni", -13.46, 3.97, -1.21], ["Ni", -5.35, 3.84, -13.66], ["Ni", -13.45, 5.5, 1.12], ["Ni", -10.77, 5.55, 1.86], ["Ni", -5.36, 0.76, -7.74], ["Ni", -13.4, 8.48, -4.73], ["Ni", -10.83, 8.48, -4.09], ["Ni", -13.39, 6.96, -1.17], ["Ni", -10.69, 3.91, -13.62], ["Ni", -8.09, -0.71, -4.74], ["Ni", -5.41, -0.65, -4.09], ["Ni", -7.99, 3.89, -12.93], ["Ni", -8.12, 2.36, -10.68], ["Ni", -8.01, 0.7, -7.09], ["Ni", -10.71, 0.72, -1.83], ["Ni", -8.07, 0.68, -1.12], ["Ni", -10.78, 7.01, -7.76], ["Ni", -5.43, 2.25, 1.83], ["Ni", -8.05, 6.92, -7.07], ["Ni", -10.69, 3.81, -7.67], ["Ni", -8.13, 5.45, -10.69], ["Ni", -8.1, 3.96, -7.03], ["Ni", -8.09, 5.51, -4.79], ["Ni", -5.39, 5.46, -4.07], ["Ni", -8.04, 3.9, -1.2], ["Ni", -10.67, 10.13, -7.7], ["Ni", -16.13, -0.79, -4.1], ["Ni", -8.05, 10.09, -7.03], ["Ni", -10.71, 6.89, -1.83], ["Ni", -8.01, 7.05, -1.14], ["Ni", -10.67, 6.93, 4.12], ["Ni", -18.76, 2.26, -4.79], ["Ni", -16.12, 2.26, -4.06], ["Ni", -18.68, 0.82, -1.12], ["Ni", -10.69, 10.11, -1.89], ["Ni", -18.83, 5.33, -10.68], ["Ni", -18.73, 3.8, -7.03], ["Ni", -5.37, 0.75, -1.8], ["Ni", -2.65, 0.7, -1.16], ["Ni", -5.36, 7.02, -7.71], ["Ni", -13.38, 0.66, -12.95], ["Ni", -5.37, 3.89, -7.66], ["Ni", -2.69, 5.55, -10.63], ["Ni", -10.74, -0.68, -15.87], ["Ni", -2.62, 3.94, -7.08], ["Ni", -5.36, 3.92, -1.82], ["Ni", -13.47, -0.84, -10.72], ["Ni", -13.41, -2.34, -7.05], ["Ni", -16.08, 3.79, -13.69], ["Ni", -13.5, -0.92, -4.81], ["Ni", -10.79, -0.86, -4.06], ["Ni", -13.37, 3.93, -13.01], ["Ni", -16.05, 0.72, -7.69], ["Ni", -10.7, 2.34, -10.05], ["Ni", -13.42, 0.8, -7.02], ["Ni", -10.65, 0.73, -13.61], ["Ni", -8.01, -3.88, -4.73], ["Ni", -16.14, 2.37, 1.77], ["Ni", -8.01, 0.8, -12.95], ["Ni", -10.72, -2.29, -7.67], ["Ni", -8.03, -0.78, -10.72], ["Ni", -16.18, 5.52, -4.07], ["Ru", -13.41, 0.65, -1.15], ["Ru", -16.06, 7.05, -7.74], ["Ru", -13.43, 2.48, 1.12], ["Ru", -13.39, 3.84, -6.95], ["Ru", -13.37, 10.2, -7.0], ["Ru", -10.72, 0.78, -7.71], ["Ru", -5.41, 2.41, -9.93], ["Ru", -8.17, 2.27, -4.78], ["Ru", -5.43, 2.28, -4.07], ["Ru", -8.12, 2.38, 1.11], ["Ru", -5.43, 5.38, -9.95], ["Ru", -10.74, 3.97, -1.86], ["Ru", -8.08, 5.37, 1.12], ["Ru", -8.17, 8.52, -4.79], ["Ru", -16.14, 2.33, -9.98], ["Ru", -16.13, 5.27, -10.01], ["Ru", -2.71, 2.32, -4.81], ["Ru", -10.71, -3.87, -10.01], ["Ru", -13.49, -3.9, -4.81], ["Ru", -10.7, -3.91, -4.07], ["Ru", -10.74, -0.91, -10.03], ["Ru", -13.38, 2.33, -10.73], ["Ru", -7.98, -2.32, -7.03]]}, "notes_on_the_results": {"doubts": ["A cell changed its shape by 8%, which a film's surroundings might not allow. So it may no longer have the named structure."]}, "run_times": ["relaxations with the learned potential PET-MAD, and not DFT, 4 runs (192 atoms): 35 to 74 s each on 4 vCPUs (AMD EPYC, Intel Xeon).", "PBEsol test for moments, in VASP, 4 runs (192 atoms): 892 to 1,548 s each on 32 vCPUs (AMD EPYC, Intel Xeon).", "PBEsol relaxation, in VASP, 5 runs (192 atoms): 558 to 5,254 s each on 32 vCPUs (AMD EPYC, Intel Xeon).", "r²SCAN single point with optical matrix elements, in VASP, 6 runs (192 atoms): 1,381 to 3,679 s each on 32 vCPUs (AMD EPYC, Intel Xeon).", "PBEsol single point with optical matrix elements, in VASP, 6 runs (192 atoms): 1,241 to 2,306 s each on 32 vCPUs (AMD EPYC).", "LDA single point with optical matrix elements, in VASP, 6 runs (192 atoms): 884 to 2,051 s each on 32 vCPUs (AMD EPYC, Intel Xeon)."]}